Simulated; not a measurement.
{"series": "Ions by the loss of X from BIX, in the gas", "what_changes": "the ligand X", "about": "These values are gathered from the members' own records, and the series may have further members that aren't given here. A pair of members is compared in the methods that have both. The methods disagree on it if two put it in opposite orders, each by more than any stated margin, and it's otherwise too close to tell if one is within that margin. Signs are counted likewise. A percentage is null where the mean size is within the margin. Agreement between methods doesn't show that they're right.", "quantities": [{"quantity": "the threshold at 0 K of dissociative attachment, with the electron on what is lost, in eV", "methods_and_checks": ["A threshold is the least energy that an electron has to bring for the parts at rest, with no barrier or resonance calculated, and a negative one means that the step gives out energy. Single points in PySCF, in a triple-zeta basis with diffuse functions (quadruple zeta for CCSD(T)), on ωB97X-D3(BJ) structures, with a shared spin–orbit shift and, unless the value is vertical, zero-point energy. A member may never have been made. Each ion has the lowest form that any start reached. Other isomers weren't searched for, and may lie lower. Thresholds of attachment aren't checked against measurements."], "members": [{"member": "e⁻ + BHI → BI + H⁻ (X = H)", "ωB97M-V": 2.09, "PBE0-D3(BJ)": 2.48, "r²SCAN-D4": 2.5, "B2GP-PLYP-D3(BJ)": 2.47, "CCSD(T)": 2.08}, {"member": "e⁻ + BMeI → BI + CH3⁻ (X = Me)", "ωB97M-V": 2.92, "PBE0-D3(BJ)": 3.32, "r²SCAN-D4": 3.3, "B2GP-PLYP-D3(BJ)": 3.11, "CCSD(T)": 2.78}, {"member": "e⁻ + BFI → BI + F⁻ (X = F)", "ωB97M-V": 2.28, "PBE0-D3(BJ)": 2.59, "r²SCAN-D4": 2.7, "B2GP-PLYP-D3(BJ)": 2.38, "CCSD(T)": 2.16}, {"member": "e⁻ + BClI → BI + Cl⁻ (X = Cl)", "ωB97M-V": 0.09, "PBE0-D3(BJ)": 0.48, "r²SCAN-D4": 0.53, "B2GP-PLYP-D3(BJ)": 0.28, "CCSD(T)": 0.03}, {"member": "e⁻ + BBrI → BI + Br⁻ (X = Br)", "ωB97M-V": -0.42, "PBE0-D3(BJ)": -0.02, "r²SCAN-D4": 0.04, "B2GP-PLYP-D3(BJ)": -0.2, "CCSD(T)": -0.48}, {"member": "e⁻ + BI2 → BI + I⁻ (X = I)", "ωB97M-V": -0.94, "PBE0-D3(BJ)": -0.5, "r²SCAN-D4": -0.46, "B2GP-PLYP-D3(BJ)": -0.66, "CCSD(T)": -0.96}], "agreement": {"margin": 0.05, "all methods": {"on_each_member's_sign": {"agree": 4, "disagree": 0, "too_close_to_tell": 2}, "on_each_pair's_order": {"agree": 14, "disagree": 1}}, "PBE0-D3(BJ) against ωB97M-V": {"on_each_member's_sign": {"agree": 5, "disagree": 0, "too_close_to_tell": 1}, "on_each_pair's_order": {"agree": 15, "disagree": 0}, "mean_difference": 0.388, "mean_absolute_difference_as_percent_of_the_mean_size": 26.7, "mean_absolute_difference_in_changes_between_members_as_percent_of_their_mean_size": 2.3}, "r²SCAN-D4 against ωB97M-V": {"on_each_member's_sign": {"agree": 5, "disagree": 0, "too_close_to_tell": 1}, "on_each_pair's_order": {"agree": 15, "disagree": 0}, "mean_difference": 0.432, "mean_absolute_difference_as_percent_of_the_mean_size": 29.6, "mean_absolute_difference_in_changes_between_members_as_percent_of_their_mean_size": 2.3}, "B2GP-PLYP-D3(BJ) against ωB97M-V": {"on_each_member's_sign": {"agree": 6, "disagree": 0}, "on_each_pair's_order": {"agree": 14, "disagree": 1}, "mean_difference": 0.227, "mean_absolute_difference_as_percent_of_the_mean_size": 15.6, "mean_absolute_difference_in_changes_between_members_as_percent_of_their_mean_size": 5.8}, "CCSD(T) against ωB97M-V": {"on_each_member's_sign": {"agree": 5, "disagree": 0, "too_close_to_tell": 1}, "on_each_pair's_order": {"agree": 15, "disagree": 0}, "mean_difference": -0.0683, "mean_absolute_difference_as_percent_of_the_mean_size": 4.7, "mean_absolute_difference_in_changes_between_members_as_percent_of_their_mean_size": 3.2}}}, {"quantity": "the threshold at 0 K of dissociative ionisation, in eV", "methods_and_checks": ["A threshold is the least energy that an electron has to bring for the parts at rest, with no barrier or resonance calculated, and a negative one means that the step gives out energy. Single points in PySCF, in a triple-zeta basis with diffuse functions (quadruple zeta for CCSD(T)), on ωB97X-D3(BJ) structures, with a shared spin–orbit shift and, unless the value is vertical, zero-point energy. A member may never have been made. Each ion has the lowest form that any start reached. Other isomers weren't searched for, and may lie lower. The check that follows covers only the members that are marked as within it. On 16 measured thresholds of dissociative ionisation (of halomethanes, three hydrides and three carbonyls), ωB97M-V is off by a mean of 0.25 eV (2.1%), which passes the limit of 3% that was set beforehand, as do its trends."], "members": [{"member": "e⁻ + BHI → BI⁺ + H + 2 e⁻ (X = H)", "ωB97M-V": 12.13, "PBE0-D3(BJ)": 12.12, "r²SCAN-D4": 12.09, "B2GP-PLYP-D3(BJ)": 12.02, "CCSD(T)": 12.06}, {"member": "e⁻ + BMeI → BI⁺ + CH3 + 2 e⁻ (X = Me)", "ωB97M-V": 12.25, "PBE0-D3(BJ)": 12.29, "r²SCAN-D4": 12.08, "B2GP-PLYP-D3(BJ)": 12.1, "CCSD(T)": 12.09}, {"member": "e⁻ + BFI → BI⁺ + F + 2 e⁻ (X = F)", "ωB97M-V": 14.89, "PBE0-D3(BJ)": 14.86, "r²SCAN-D4": 14.89, "B2GP-PLYP-D3(BJ)": 14.77, "CCSD(T)": 14.76}, {"member": "e⁻ + BClI → BI⁺ + Cl + 2 e⁻ (X = Cl)", "ωB97M-V": 12.95, "PBE0-D3(BJ)": 13.05, "r²SCAN-D4": 13.01, "B2GP-PLYP-D3(BJ)": 12.83, "CCSD(T)": 12.81}, {"member": "e⁻ + BBrI → BI⁺ + Br + 2 e⁻ (X = Br)", "ωB97M-V": 12.09, "PBE0-D3(BJ)": 12.29, "r²SCAN-D4": 12.27, "B2GP-PLYP-D3(BJ)": 12.07, "CCSD(T)": 12.04}, {"member": "e⁻ + BI2 → BI⁺ + I + 2 e⁻ (X = I)", "ωB97M-V": 11.26, "PBE0-D3(BJ)": 11.52, "r²SCAN-D4": 11.45, "B2GP-PLYP-D3(BJ)": 11.29, "CCSD(T)": 11.23}], "agreement": {"margin": 0.05, "all methods": {"on_each_member's_sign": {"agree": 6, "disagree": 0}, "on_each_pair's_order": {"agree": 12, "disagree": 1, "too_close_to_tell": 2}}, "PBE0-D3(BJ) against ωB97M-V": {"on_each_member's_sign": {"agree": 6, "disagree": 0}, "on_each_pair's_order": {"agree": 13, "disagree": 0, "too_close_to_tell": 2}, "mean_difference": 0.0933, "mean_absolute_difference_as_percent_of_the_mean_size": 0.8, "mean_absolute_difference_in_changes_between_members_as_percent_of_their_mean_size": 10.3}, "r²SCAN-D4 against ωB97M-V": {"on_each_member's_sign": {"agree": 6, "disagree": 0}, "on_each_pair's_order": {"agree": 12, "disagree": 1, "too_close_to_tell": 2}, "mean_difference": 0.0367, "mean_absolute_difference_as_percent_of_the_mean_size": 0.8, "mean_absolute_difference_in_changes_between_members_as_percent_of_their_mean_size": 12.1}, "B2GP-PLYP-D3(BJ) against ωB97M-V": {"on_each_member's_sign": {"agree": 6, "disagree": 0}, "on_each_pair's_order": {"agree": 13, "disagree": 0, "too_close_to_tell": 2}, "mean_difference": -0.0817, "mean_absolute_difference_as_percent_of_the_mean_size": 0.7, "mean_absolute_difference_in_changes_between_members_as_percent_of_their_mean_size": 5.8}, "CCSD(T) against ωB97M-V": {"on_each_member's_sign": {"agree": 6, "disagree": 0}, "on_each_pair's_order": {"agree": 12, "disagree": 0, "too_close_to_tell": 3}, "mean_difference": -0.0967, "mean_absolute_difference_as_percent_of_the_mean_size": 0.8, "mean_absolute_difference_in_changes_between_members_as_percent_of_their_mean_size": 4.7}}}, {"quantity": "the threshold at 0 K of dissociative attachment, with the electron on what remains, in eV", "methods_and_checks": ["A threshold is the least energy that an electron has to bring for the parts at rest, with no barrier or resonance calculated, and a negative one means that the step gives out energy. Single points in PySCF, in a triple-zeta basis with diffuse functions (quadruple zeta for CCSD(T)), on ωB97X-D3(BJ) structures, with a shared spin–orbit shift and, unless the value is vertical, zero-point energy. A member may never have been made. Each ion has the lowest form that any start reached. Other isomers weren't searched for, and may lie lower. Thresholds of attachment aren't checked against measurements."], "members": [{"member": "e⁻ + BHI → BI⁻ + H (X = H)", "ωB97M-V": 2.3, "PBE0-D3(BJ)": 2.33, "r²SCAN-D4": 2.38, "B2GP-PLYP-D3(BJ)": 2.39, "CCSD(T)": 2.25}, {"member": "e⁻ + BMeI → BI⁻ + CH3 (X = Me)", "ωB97M-V": 2.42, "PBE0-D3(BJ)": 2.51, "r²SCAN-D4": 2.38, "B2GP-PLYP-D3(BJ)": 2.47, "CCSD(T)": 2.29}, {"member": "e⁻ + BFI → BI⁻ + F (X = F)", "ωB97M-V": 5.06, "PBE0-D3(BJ)": 5.07, "r²SCAN-D4": 5.19, "B2GP-PLYP-D3(BJ)": 5.14, "CCSD(T)": 4.95}, {"member": "e⁻ + BClI → BI⁻ + Cl (X = Cl)", "ωB97M-V": 3.13, "PBE0-D3(BJ)": 3.26, "r²SCAN-D4": 3.31, "B2GP-PLYP-D3(BJ)": 3.2, "CCSD(T)": 3.0}, {"member": "e⁻ + BBrI → BI⁻ + Br (X = Br)", "ωB97M-V": 2.26, "PBE0-D3(BJ)": 2.51, "r²SCAN-D4": 2.57, "B2GP-PLYP-D3(BJ)": 2.44, "CCSD(T)": 2.23}, {"member": "e⁻ + BI2 → BI⁻ + I (X = I)", "ωB97M-V": 1.44, "PBE0-D3(BJ)": 1.74, "r²SCAN-D4": 1.75, "B2GP-PLYP-D3(BJ)": 1.66, "CCSD(T)": 1.43}], "agreement": {"margin": 0.05, "all methods": {"on_each_member's_sign": {"agree": 6, "disagree": 0}, "on_each_pair's_order": {"agree": 12, "disagree": 1, "too_close_to_tell": 2}}, "PBE0-D3(BJ) against ωB97M-V": {"on_each_member's_sign": {"agree": 6, "disagree": 0}, "on_each_pair's_order": {"agree": 13, "disagree": 0, "too_close_to_tell": 2}, "mean_difference": 0.135, "mean_absolute_difference_as_percent_of_the_mean_size": 4.9, "mean_absolute_difference_in_changes_between_members_as_percent_of_their_mean_size": 10.3}, "r²SCAN-D4 against ωB97M-V": {"on_each_member's_sign": {"agree": 6, "disagree": 0}, "on_each_pair's_order": {"agree": 12, "disagree": 1, "too_close_to_tell": 2}, "mean_difference": 0.162, "mean_absolute_difference_as_percent_of_the_mean_size": 6.3, "mean_absolute_difference_in_changes_between_members_as_percent_of_their_mean_size": 12.0}, "B2GP-PLYP-D3(BJ) against ωB97M-V": {"on_each_member's_sign": {"agree": 6, "disagree": 0}, "on_each_pair's_order": {"agree": 13, "disagree": 0, "too_close_to_tell": 2}, "mean_difference": 0.115, "mean_absolute_difference_as_percent_of_the_mean_size": 4.2, "mean_absolute_difference_in_changes_between_members_as_percent_of_their_mean_size": 5.7}, "CCSD(T) against ωB97M-V": {"on_each_member's_sign": {"agree": 6, "disagree": 0}, "on_each_pair's_order": {"agree": 13, "disagree": 0, "too_close_to_tell": 2}, "mean_difference": -0.0767, "mean_absolute_difference_as_percent_of_the_mean_size": 2.8, "mean_absolute_difference_in_changes_between_members_as_percent_of_their_mean_size": 4.6}}}]}